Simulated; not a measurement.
{"reaction": "[Ce(H₂O)₈]³⁺ + C₆H₁₅NO₃ ⇌ [Ce(C₆H₁₅NO₃)(H₂O)₅]³⁺ + 3 H₂O", "what": "Binding of C₆H₁₅NO₃, to give Ce(III) with 1 × triethanolamine, at a net charge of +3", "ligand": {"name": "triethanolamine", "as_a_neutral_molecule": "C₆H₁₅NO₃", "SMILES_without_its_movable_protons,_and_with_its_donors_numbered": "[N:1](CC[O-:2])(CC[O-:3])CC[O-:4]"}, "about": "An equilibrium in water at 25 °C and infinite dilution, of the sort that decides what wet etches, cleans and polishes dissolve and keep in solution. A complex here has one central atom, and is given in its lowest form found, with whatever number of bound waters that has. Ions and ligands are crossed to fill series, so many of these species would really precipitate, polymerise or react further, or form too slowly to be seen, and none of that is considered.", "series": ["Binding of C₆H₁₅NO₃, to give M(III) with 1 × triethanolamine, at a net charge of +3", "Binding of L, with a charge of 0, to give Ce(III) with 1 × L, at a net charge of +3", "Binding of C₆H₁₅NO₃, to give Ce(III) with n × triethanolamine, at a net charge of +3"], "method": {"solvent": "There are two models of the water, both inside a continuum. The fuller one gives each solute 12 explicit outer waters, beyond any that are bound to its centre. The other has no outer waters. The continuum has no hydrogen bonds, and hydrates small or highly charged ions too weakly, so without outer waters a reaction that neutralises charge is often too favourable by many powers of ten.", "structures": "The learned potential OrbMol-v2, with a cheap continuum and corrections from DFT, searched the number of bound waters, the donors, the protons' places, the shape and the conformation. The lowest forms were then relaxed in B3LYP-D4 by PySCF, in C-PCM water with SMD's radii, with def2-SVP on H to F, def2-TZVP on heavier atoms (less the main groups' f functions), and diffuse functions on N, chalcogens and halogens. They were ranked by their free energy in ωB97M-V, the main method, less 8 kJ/mol for each bound water, which is our estimate of its gain from outer waters. The lowest was given outer waters, as were any close second and any likely form with one or two more bound waters, which may last only among outer ones. The lowest of those was then taken, by that method and the potential's vibrations, or by DFT's own where those were in doubt. It's used in every method. The model with no outer waters uses the form from which that cluster was begun, which needn't be its own lowest. Except under its clusters, a species is described below as it is with no outer waters.", "outer_waters": "The learned potential searched about 250 arrangements of the outer waters on that form, and B3LYP-D4 relaxed the whole of the likeliest cluster in which the solute keeps its protons and ligands. Its vibrations are from one-sided differences of DFT's forces, less the potential's estimate of their anharmonic error. A solute X has the chemical potential of X(H₂O)₁₂, less that of (H₂O)₁₂ at a twelfth of the liquid's concentration. One minimum so stands for the liquid's many arrangements. Bound waters may come off as it relaxes, which leaves more than 12 outer ones, and those further ones are subtracted at water's own chemical potential. The solute's conformation isn't searched again among the waters, so it may keep an inner hydrogen bond that they would really open. A free ligand, or an ion with only water's ligands, usually has the mean of two or three independent searches. Any CCSD(T) value with outer waters is ωB97M-V's, plus what CCSD(T) changes in the reaction without them, in which each proton is for this counted as H₃O⁺ less H₂O. There is none if a species has another form among the waters.", "free_energies": "All methods share the terms for nuclear motion: a rigid rotor with B3LYP-D4's unscaled harmonic vibrations, from differences of its forces, with Grimme's free-rotor entropy for modes under about 100 cm⁻¹. Small imaginary wavenumbers, which waters' nearly free turns often give, count as real. The terms include the spin's multiplicity and the symmetry number, which for a complex and its clusters is that of its donors on the nearest ideal polyhedron, halved if it's chiral and its ligand isn't. A linear complex has the whole molecule's, if that is larger. Other forms, conformers and orbital degeneracy aren't counted. Solutes are at 1 mol/L, and water is the pure liquid.", "stand_ins": "So it searched again, with a closed-shell element standing in for the centre, for the forms and outer waters of [Ce(H₂O)₈]³⁺, and for the forms and outer waters of [Ce(C₆H₁₅NO₃)(H₂O)₅]³⁺. DFT relaxed both results with the real element, and the second was taken if it was clearly lower or a new form.", "energies": "Final energies are single points by PySCF, in the def2-TZVPD basis with density fitting, in SMD's continuum of water at 25 °C, with SMD18's radii for Br and I and at least 2 Å for each metal. Elements past Kr have def2's scalar-relativistic core potentials, and there is no other relativity, no spin–orbit coupling and no counterpoise correction. The second continuum is C-PCM, with 1.2 times the van der Waals radii (1.32 Å for H, and at least 2.4 Å for metals) and no surface tensions. The values in a vacuum are on the same structures. There most ions with two or more negative charges don't bind their last electrons, which only the basis holds in. Ce has def2-TZVP, with no diffuse functions. Open shells are unrestricted. Several fillings of the centre's open shell were tried where its levels lie close. ", "water": "With outer waters, a water molecule's chemical potential is the step from (H₂O)₁₂ to (H₂O)₁₃, by the means of about 16 searches of each. Without them, it's that of one molecule in the continuum, at 55.34 mol/L.", "properties": "Charges, spins and Wiberg's bond orders are of ωB97M-V's orbitals in SMD, in intrinsic atomic orbitals that are built on the free atoms' Hartree–Fock orbitals. The frontier levels are that calculation's too, where the lowest empty one is often a diffuse state, and the dipole is about the centre of mass.", "tests": "Of 464 species that were searched again with twice the starts, 13 came out over 14 kJ/mol lower with outer waters, which is 2.5 powers of ten in a constant, and 13 as much higher. The largest fall was 25 kJ/mol. Of 925 searches of outer waters on ions that had several, 1 ended over 25 kJ/mol above their middle one, or the lower of two. Such a stray is left out, but wouldn't be noticed in a complex with a ligand, which nearly always has only one. In 189 reactions with no outer waters, ωB97M-V/def2-QZVPPD was 2.9 kJ/mol from the main method on average (4.2% of their free energies' mean size). In 189 reactions with no outer waters, ωB97M-V by Psi4 was 0.9 kJ/mol from the main method on average (1.3% of their free energies' mean size).", "runs": "The runs below include those on rival forms, whose warnings needn't apply to the forms that are used."}, "results": [{"model": "with 12 outer waters", "equation": "[Ce(H₂O)₈]³⁺ + C₆H₁₅NO₃ ⇌ [Ce(C₆H₁₅NO₃)(H₂O)₅]³⁺ + 3 H₂O", "known_error": "Against 553 binding constants that were measured, or follow from measured constants, ωB97M-V's values with 12 outer waters were 2.5 powers of ten off on average (50% of their mean size), with a mean error of +1.8. The other methods' average misses were: PBE0-D3(BJ) 3.3, r²SCAN-D4 2.9, CCSD(T) 2.5 (on 131). Between like-charged cases that differ only in the ion or the ligand, the 2741 changes were off by 67% of their measured mean size, and 92% of the 1754 of a power of ten or more had the right sign. Within one oxidation state, the 2708 changes were off by 67% of their measured mean size, and 92% of the 1736 of a power of ten or more had the right sign. The check of ωB97M-V, whose marks were 2 powers of ten, 50% and 85%, was missed. For the 80 with a ligand that we class, like this one, as binding by three or more donors, the mean error was +6.2, with a standard deviation of 4.0. For the 12 with this ion, the mean error was +1.8, with a standard deviation of 2.0. For the 4 with this ligand, the mean error was +5.7. Too few have this case's charges to give an error for those.", "scatter": "Independent searches of one solute's outer waters scatter by about 6 kJ/mol, which here is a standard deviation of about 1.4 in the value.", "log₁₀ K of binding": {"ωB97M-V": 6.5, "PBE0-D3(BJ)": 5.1, "r²SCAN-D4": 5.1}, "agreement": "The 3 methods agree in sign, and span 1.4, or 22% of ωB97M-V's value. They share the structures and the model of the water, whose errors aren't in that spread."}, {"model": "with no outer waters", "equation": "[Ce(H₂O)₈]³⁺ + C₆H₁₅NO₃ ⇌ [Ce(C₆H₁₅NO₃)(H₂O)₅]³⁺ + 3 H₂O", "known_error": "Against 553 binding constants that were measured, or follow from measured constants, ωB97M-V's values with no outer waters were 9.3 powers of ten off on average (185% of their mean size), with a mean error of +9.3. The other methods' average misses were: PBE0-D3(BJ) 10.0, r²SCAN-D4 10.1, LC-ωPBE-D3(BJ) 10.4, CCSD(T) 9.1 (on 188). Between like-charged cases that differ only in the ion or the ligand, the 2741 changes were off by 121% of their measured mean size, and 93% of the 1754 of a power of ten or more had the right sign. Within one oxidation state, the 2708 changes were off by 120% of their measured mean size, and 93% of the 1736 of a power of ten or more had the right sign. The check of ωB97M-V, whose marks were 2 powers of ten, 50% and 85%, was missed. For the 80 with a ligand that we class, like this one, as binding by three or more donors, the mean error was +16.8, with a standard deviation of 9.9. For the 12 with this ion, the mean error was +8.8, with a standard deviation of 4.4. For the 4 with this ligand, the mean error was +8.6. Too few have this case's charges to give an error for those.", "log₁₀ K of binding": {"ωB97M-V": 7.3, "PBE0-D3(BJ)": 6.6, "r²SCAN-D4": 6.0, "LC-ωPBE-D3(BJ)": 8.3}, "agreement": "The 4 methods agree in sign, and span 2.3, or 32% of ωB97M-V's value. They share the structures and the model of the water, whose errors aren't in that spread.", "in_another_continuum": {"ωB97M-V in C-PCM": 9.7}}], "free_energy's_parts_kJ_per_mol": {"ωB97M-V energy in a vacuum": -197.7, "ωB97M-V SMD solvation": 168.2, "B3LYP-D4 nuclear motion, with spin and symmetry": -11.9, "total with no outer waters": -41.4, "ωB97M-V change to the model with outer waters": 4.4, "total with 12 outer waters": -37.0}, "species": [{"species": "[Ce(H₂O)₈]³⁺", "spin": "doublet", "spins_tried": ["doublet"], "ωB97M-V_⟨S²⟩": 0.75, "coordination_number": 8, "shape": "square antiprismatic", "bonds_to_the_centre": [{"donor": "H₂O", "B3LYP-D4_lengths_Å": [2.553, 2.557, 2.558, 2.562, 2.57, 2.571, 2.587, 2.587], "ωB97M-V_bond_orders": [0.32, 0.32, 0.32, 0.32, 0.31, 0.31, 0.3, 0.3]}], "ωB97M-V_charges_e": {"Ce": 1.59, "H₂O, on average": 0.18}, "ωB97M-V_spin_on_the_centre": 1.0, "most_positive_proton": {"on": "O", "ωB97M-V_charge_e": 0.432, "B3LYP-D4_bond_length_Å": 0.971}, "ωB97M-V_levels_eV": {"highest filled": -9.406, "lowest empty": 0.148}, "ωB97M-V_dipole_D": 0.64, "ωB97M-V_SMD_solvation_energy_kJ_per_mol": -1853.2, "B3LYP-D4_zero_point_energy_kJ_per_mol": 493.0, "symmetry_number": 8, "searched": {"relaxations by the learned potential": 528, "constitutions ranked by DFT": 22, "forms that DFT began to relax": 13}, "other_forms": [{"form": "[Ce(H₂O)₉]³⁺", "spin": "doublet", "shape": "tricapped trigonal prismatic", "donors": {"H₂O": 9}, "free_energy_above_it_with_no_outer_waters_kJ_per_mol": {"ωB97M-V": -2.5, "PBE0-D3(BJ)": 3.0, "r²SCAN-D4": -5.6, "LC-ωPBE-D3(BJ)": 4.5}}, {"form": "[Ce(H₂O)₇]³⁺", "spin": "doublet", "shape": "capped octahedral", "donors": {"H₂O": 7}, "free_energy_above_it_with_no_outer_waters_kJ_per_mol": {"ωB97M-V": 10.2, "PBE0-D3(BJ)": 6.1, "r²SCAN-D4": 14.4, "LC-ωPBE-D3(BJ)": 4.2}}], "forms_compared_with_outer_waters": {"about": "Each is from its own search, and as DFT left it. ", "forms": [{"form": "[Ce(H₂O)₈]³⁺", "spin": "doublet", "shape": "square antiprismatic", "donors": {"H₂O": 8}}, {"form": "[Ce(H₂O)₉]³⁺", "spin": "doublet", "shape": "capped square antiprismatic", "donors": {"H₂O": 9}}]}, "its_clusters_with_outer_waters": [{"hydrogen_bonds_given_to_the_outer_waters": 15, "hydrogen_bonds_taken_from_them": 6, "ωB97M-V_charge_on_them_e": 0.63, "B3LYP-D4_bonds_to_the_centre_Å": {"H₂O": [2.527, 2.54, 2.597, 2.598, 2.6, 2.601, 2.615, 2.618]}, "ωB97M-V_chemical_potential_less_that_with_no_outer_waters_kJ_per_mol": -4.1}, {"hydrogen_bonds_given_to_the_outer_waters": 15, "hydrogen_bonds_taken_from_them": 2, "ωB97M-V_charge_on_them_e": 0.85, "B3LYP-D4_bonds_to_the_centre_Å": {"H₂O": [2.527, 2.531, 2.538, 2.554, 2.568, 2.568, 2.625, 2.665]}, "ωB97M-V_chemical_potential_less_that_with_no_outer_waters_kJ_per_mol": -20.2}]}, {"species": "C₆H₁₅NO₃", "spin": "singlet", "the_ligands'_movable_protons_are_on": {"alcohol O": 3}, "most_positive_proton": {"on": "O", "ωB97M-V_charge_e": 0.411, "B3LYP-D4_bond_length_Å": 0.968}, "ωB97M-V_most_negative_donor's_charge_e": -0.67, "ωB97M-V_levels_eV": {"highest filled": -8.46, "lowest empty": 1.077}, "ωB97M-V_dipole_D": 6.07, "ωB97M-V_SMD_solvation_energy_kJ_per_mol": -57.6, "B3LYP-D4_zero_point_energy_kJ_per_mol": 579.6, "symmetry_number": 1, "searched": {"relaxations by the learned potential": 220, "constitutions ranked by DFT": 2, "forms that DFT began to relax": 4}, "its_clusters_with_outer_waters": [{"hydrogen_bonds_given_to_the_outer_waters": 1, "hydrogen_bonds_taken_from_them": 5, "ωB97M-V_charge_on_them_e": -0.24, "ωB97M-V_chemical_potential_less_that_with_no_outer_waters_kJ_per_mol": 10.8}, {"hydrogen_bonds_given_to_the_outer_waters": 1, "hydrogen_bonds_taken_from_them": 5, "ωB97M-V_charge_on_them_e": -0.21, "ωB97M-V_chemical_potential_less_that_with_no_outer_waters_kJ_per_mol": 9.1}, {"hydrogen_bonds_given_to_the_outer_waters": 1, "hydrogen_bonds_taken_from_them": 5, "ωB97M-V_charge_on_them_e": -0.22, "ωB97M-V_chemical_potential_less_that_with_no_outer_waters_kJ_per_mol": 4.8}]}, {"species": "[Ce(C₆H₁₅NO₃)(H₂O)₅]³⁺", "spin": "doublet", "spins_tried": ["doublet"], "ωB97M-V_⟨S²⟩": 0.75, "coordination_number": 9, "shape": "capped square antiprismatic", "bonds_to_the_centre": [{"donor": "alcohol OH of C₆H₁₅NO₃", "B3LYP-D4_lengths_Å": [2.528, 2.538, 2.579], "ωB97M-V_bond_orders": [0.34, 0.33, 0.29]}, {"donor": "amine N of C₆H₁₅NO₃", "B3LYP-D4_lengths_Å": [2.815], "ωB97M-V_bond_orders": [0.27]}, {"donor": "H₂O", "B3LYP-D4_lengths_Å": [2.593, 2.608, 2.61, 2.614, 2.623], "ωB97M-V_bond_orders": [0.3, 0.29, 0.29, 0.29, 0.28]}], "ωB97M-V_charges_e": {"Ce": 1.45, "C₆H₁₅NO₃": 0.73, "H₂O, on average": 0.16}, "ωB97M-V_spin_on_the_centre": 1.01, "the_ligands'_movable_protons_are_on": {"alcohol O, bound to the centre": 3}, "most_positive_proton": {"on": "O", "ωB97M-V_charge_e": 0.428, "B3LYP-D4_bond_length_Å": 0.97}, "ωB97M-V_levels_eV": {"highest filled": -9.218, "lowest empty": 0.262}, "ωB97M-V_dipole_D": 6.59, "ωB97M-V_SMD_solvation_energy_kJ_per_mol": -1650.2, "B3LYP-D4_zero_point_energy_kJ_per_mol": 901.1, "symmetry_number": 1, "searched": {"relaxations by the learned potential": 192, "constitutions ranked by DFT": 32, "forms that DFT began to relax": 18}, "other_forms": [{"form": "[Ce(C₆H₁₅NO₃)(H₂O)₆]³⁺", "spin": "doublet", "shape": "bicapped square antiprismatic", "donors": {"amine N of C₆H₁₅NO₃": 1, "alcohol OH of C₆H₁₅NO₃": 3, "H₂O": 6}, "the_ligands'_movable_protons_are_on": {"alcohol O, bound to the centre": 3}, "free_energy_above_it_with_no_outer_waters_kJ_per_mol": {"ωB97M-V": 14.8, "PBE0-D3(BJ)": 20.2, "r²SCAN-D4": 15.6, "LC-ωPBE-D3(BJ)": 22.5}}, {"form": "[Ce(C₆H₁₅NO₃)(H₂O)₄]³⁺", "spin": "doublet", "shape": "dodecahedral", "donors": {"amine N of C₆H₁₅NO₃": 1, "alcohol OH of C₆H₁₅NO₃": 3, "H₂O": 4}, "the_ligands'_movable_protons_are_on": {"alcohol O, bound to the centre": 3}, "free_energy_above_it_with_no_outer_waters_kJ_per_mol": {"ωB97M-V": 0.4, "PBE0-D3(BJ)": -5.0, "r²SCAN-D4": 1.7, "LC-ωPBE-D3(BJ)": -6.1}}], "B3LYP-D4_harmonic_wavenumbers_cm⁻¹": "20i 39 47 65 72 80 85 93 101 104 107 120 124 130 139 151 156 170 174 178 193 202 209 216 223 226 236 245 256 266 276 286 288 302 310 323 326 327 365 378 398 404 410 421 428 446 461 503 541 552 602 756 872 876 904 920 925 1021 1030 1048 1060 1074 1078 1096 1124 1174 1189 1213 1232 1258 1277 1293 1304 1337 1355 1376 1386 1404 1416 1440 1447 1451 1461 1466 1475 1486 1495 1558 1570 1571 1573 1584 3015 3020 3034 3058 3062 3076 3108 3110 3119 3122 3126 3158 3752 3756 3758 3759 3760 3765 3775 3780 3833 3838 3838 3840 3846", "B3LYP-D4_atoms_Å": "Ce 0.000 0.000 0.000; N 2.559 1.114 -0.372; C 2.702 1.301 -1.831; C 1.563 2.088 -2.445; O 0.330 1.464 -2.047; C 2.716 2.386 0.378; C 1.397 3.064 0.719; O 0.498 2.141 1.350; C 3.534 0.104 0.099; C 3.186 -0.454 1.463; O 1.858 -1.002 1.390; H 2.732 0.304 -2.292; H 3.653 1.811 -2.073; H 1.564 3.140 -2.123; H 1.656 2.065 -3.542; H 3.235 2.173 1.322; H 3.354 3.090 -0.185; H 0.869 3.428 -0.169; H 1.583 3.922 1.383; H 3.548 -0.720 -0.627; H 4.557 0.523 0.135; H 3.902 -1.248 1.725; H 3.218 0.317 2.248; O 1.012 -1.723 -1.678; O -1.794 -0.794 -1.718; O -0.971 -0.133 2.424; O -2.075 1.555 0.054; O -0.744 -2.448 0.577; H -0.472 -2.787 1.444; H -2.952 1.141 0.099; H -1.935 -0.033 2.480; H -2.421 -0.123 -2.029; H 1.973 -1.850 -1.655; H -0.770 -0.938 2.926; H 1.601 -1.379 2.246; H -2.050 2.194 0.784; H 0.814 1.919 2.241; H -2.341 -1.534 -1.410; H -0.430 1.969 -2.375; H 0.805 -1.522 -2.605; H -0.341 -3.051 -0.068", "forms_compared_with_outer_waters": {"about": "Each is from its own search, and as DFT left it. Their free energies are by ωB97M-V and the learned potential's vibrations, and are unsure by about 10 kJ/mol. ", "forms": [{"form": "[Ce(C₆H₁₅NO₃)(H₂O)₅]³⁺", "spin": "doublet", "shape": "tricapped trigonal prismatic", "donors": {"amine N of C₆H₁₅NO₃": 1, "alcohol OH of C₆H₁₅NO₃": 3, "H₂O": 5}, "the_ligands'_movable_protons_are_on": {"alcohol O, bound to the centre": 3}, "free_energy_kJ_per_mol": 0}, {"form": "[Ce(C₆H₁₅NO₃)(H₂O)₄]³⁺", "spin": "doublet", "shape": "dodecahedral", "donors": {"amine N of C₆H₁₅NO₃": 1, "alcohol OH of C₆H₁₅NO₃": 3, "H₂O": 4}, "the_ligands'_movable_protons_are_on": {"alcohol O, bound to the centre": 3}, "free_energy_kJ_per_mol": 15}, {"form": "[Ce(C₆H₁₅NO₃)(H₂O)₅]³⁺", "spin": "doublet", "shape": "capped square antiprismatic", "donors": {"amine N of C₆H₁₅NO₃": 1, "alcohol OH of C₆H₁₅NO₃": 3, "H₂O": 5}, "the_ligands'_movable_protons_are_on": {"alcohol O, bound to the centre": 3}, "free_energy_kJ_per_mol": 20}]}, "its_clusters_with_outer_waters": [{"hydrogen_bonds_given_to_the_outer_waters": 13, "hydrogen_bonds_taken_from_them": 4, "ωB97M-V_charge_on_them_e": 0.61, "B3LYP-D4_bonds_to_the_centre_Å": {"alcohol OH of C₆H₁₅NO₃": [2.547, 2.554, 2.619], "amine N of C₆H₁₅NO₃": [2.874], "H₂O": [2.555, 2.602, 2.615, 2.621, 2.628]}, "ωB97M-V_chemical_potential_less_that_with_no_outer_waters_kJ_per_mol": -26.6}], "the_first_cluster's_B3LYP-D4_atoms_Å": "Ce 0.000 0.000 0.000; N 2.354 1.627 -0.263; C 2.259 2.302 -1.572; C 0.912 2.954 -1.795; O -0.107 1.964 -1.618; C 2.445 2.597 0.856; C 1.139 2.768 1.617; O 0.635 1.499 2.052; C 3.497 0.689 -0.260; C 3.430 -0.309 0.876; O 2.199 -1.036 0.785; H 2.414 1.546 -2.352; H 3.052 3.066 -1.680; H 0.741 3.793 -1.101; H 0.870 3.352 -2.821; H 3.211 2.254 1.564; H 2.777 3.583 0.486; H 0.356 3.213 0.990; H 1.299 3.428 2.485; H 3.484 0.142 -1.212; H 4.460 1.232 -0.202; H 4.283 -1.003 0.794; H 3.489 0.186 1.856; O 1.174 -0.755 -2.139; O -2.011 -0.473 -1.613; O -0.996 -1.043 2.182; O -1.984 1.545 0.668; O -0.275 -2.609 -0.146; H -0.448 -3.140 0.667; H -2.785 1.578 0.104; H -1.465 -0.424 2.781; H -2.781 0.140 -1.543; H 1.390 -1.714 -2.159; H -1.396 -1.936 2.251; H 2.026 -1.497 1.645; H -2.268 1.515 1.600; H 1.225 1.135 2.770; H -2.371 -1.389 -1.623; H -0.935 2.269 -2.065; H 0.600 -0.608 -2.927; H 0.397 -3.080 -0.688; O -1.196 -3.781 2.140; H -0.546 -4.145 2.784; H -1.876 -4.461 2.025; O -3.835 1.520 -1.369; H -3.429 2.089 -2.066; H -4.790 1.500 -1.530; O 0.826 -4.546 3.872; H 1.402 -5.271 3.580; H 0.612 -4.750 4.797; O -0.770 -0.535 -4.060; H -1.338 -0.421 -3.261; H -0.957 0.242 -4.629; O -2.456 -3.169 -1.702; H -1.720 -3.135 -1.044; H -3.162 -3.698 -1.301; O 1.314 -3.502 -2.179; H 0.630 -3.579 -2.896; H 2.025 -4.124 -2.394; O 2.145 0.565 4.066; H 1.974 -0.399 3.948; H 1.740 0.796 4.916; O -2.222 2.870 -3.063; H -2.264 3.836 -3.127; H -2.007 2.546 -3.972; O -0.766 -3.360 -3.938; H -1.463 -3.422 -3.249; H -0.746 -2.402 -4.155; O 1.432 -1.910 3.203; H 0.526 -1.618 2.949; H 1.333 -2.842 3.496; O -1.775 1.264 3.414; H -0.874 1.550 3.143; H -1.935 1.631 4.295; O -1.436 1.797 -5.471; H -2.096 1.700 -6.177; H -0.697 2.275 -5.882"}], "run_times": ["a search by a learned potential (OrbMol-v2, with a cheap continuum), with single points by B3LYP-D4 in C-PCM water in PySCF, 2 runs (3 to 31 atoms): 18 to 640 s each on 8 vCPUs (AMD EPYC).", "relaxation of the likeliest forms by B3LYP-D4 in C-PCM water, in PySCF, 3 runs (28 to 31 atoms): 551 to 1,688 s each on 16 vCPUs (Intel Xeon).", "a search by a learned potential (OrbMol-v2, with a cheap continuum), with single points and forces by B3LYP-D4 in C-PCM water in PySCF (31 atoms): 680 s on 8 vCPUs (AMD EPYC).", "a search by a learned potential (OrbMol-v2, with a cheap continuum and a closed-shell stand-in for the centre), with single points by B3LYP-D4 in C-PCM water in PySCF (28 atoms): 506 s on 8 vCPUs (AMD EPYC).", "a search by a learned potential (OrbMol-v2, with a cheap continuum and a closed-shell stand-in for the centre), with single points and forces by B3LYP-D4 in C-PCM water in PySCF (28 atoms): 740 s on 8 vCPUs (AMD EPYC).", "relaxation of the likeliest forms by B3LYP-D4 in C-PCM water, in PySCF, 2 runs (19 to 25 atoms): 254 to 372 s each on 8 vCPUs (AMD EPYC).", "relaxation of the likeliest forms by B3LYP-D4 in C-PCM water, in PySCF (3 atoms): 17 s on 4 vCPUs (AMD EPYC).", "vibrations by B3LYP-D4 in C-PCM water, in PySCF (3 atoms): 5 s on 4 vCPUs (AMD EPYC).", "def2-TZVPD single points in PySCF, in four functionals in SMD water, and in ωB97M-V also in C-PCM and a vacuum, 7 runs (3 to 25 atoms): 11 to 1,155 s each on 4 vCPUs (AMD EPYC, Intel Xeon).", "def2-TZVPD single points in PySCF, in four functionals in SMD water, and in ωB97M-V also in C-PCM and a vacuum, 5 runs (28 to 38 atoms): 748 to 2,482 s each on 8 vCPUs (AMD EPYC, Intel Xeon).", "vibrations by B3LYP-D4 in C-PCM water, in PySCF, 9 runs (28 to 44 atoms): 1,016 to 4,366 s each on 32 vCPUs (AMD EPYC, Intel Xeon).", "vibrations by B3LYP-D4 in C-PCM water, in PySCF, 3 runs (22 to 25 atoms): 530 to 1,107 s each on 16 vCPUs (AMD EPYC).", "a search of outer waters by a learned potential (OrbMol-v2, with a cheap continuum), 10 runs (61 to 80 atoms): 721 to 2,318 s each on 32 vCPUs (AMD EPYC, Intel Xeon).", "relaxation with outer waters by B3LYP-D4 in C-PCM water, in PySCF, 14 runs (61 to 80 atoms): 1,302 to 5,929 s each on 32 vCPUs (AMD EPYC, Intel Xeon).", "a search of outer waters by a learned potential (OrbMol-v2, with a cheap continuum), with a closed-shell stand-in for the centre, 7 runs (61 to 80 atoms): 1,698 to 3,145 s each on 32 vCPUs (AMD EPYC, Intel Xeon).", "def2-TZVPD single points in PySCF, in three functionals in SMD water, 7 runs (61 to 64 atoms): 753 to 1,954 s each on 32 vCPUs (AMD EPYC, Intel Xeon).", "vibrations with outer waters by B3LYP-D4 in C-PCM water, in PySCF, 29 runs (61 to 77 atoms): 1,572 to 7,466 s each on 32 vCPUs (AMD EPYC, Intel Xeon).", "a search by a learned potential (OrbMol-v2, with a cheap continuum), with single points by B3LYP-D4 in C-PCM water in PySCF (25 atoms): 174 s on 16 vCPUs (AMD EPYC).", "relaxation with outer waters by B3LYP-D4 in C-PCM water, in PySCF, 3 runs (61 atoms): 635 to 827 s each on 16 vCPUs (Intel Xeon).", "a search by a learned potential (OrbMol-v2, with a cheap continuum), with single points and forces by B3LYP-D4 in C-PCM water in PySCF (50 atoms): 3,712 s on 16 vCPUs (AMD EPYC).", "relaxation of the likeliest forms by B3LYP-D4 in C-PCM water, in PySCF, 2 runs (47 atoms): 5,038 to 5,860 s each on 32 vCPUs (AMD EPYC).", "a search by a learned potential (OrbMol-v2, with a cheap continuum and a closed-shell stand-in for the centre), with single points and forces by B3LYP-D4 in C-PCM water in PySCF (50 atoms): 4,538 s on 16 vCPUs (AMD EPYC).", "def2-TZVPD single points in PySCF, in four functionals in SMD water, and in ωB97M-V also in C-PCM and a vacuum, 4 runs (41 to 44 atoms): 1,438 to 2,565 s each on 16 vCPUs (AMD EPYC, Intel Xeon).", "def2-TZVPD single points in PySCF, in three functionals in SMD water, 3 runs (74 to 80 atoms): 2,066 to 3,458 s each on 60 vCPUs (AMD EPYC, Intel Xeon)."]}